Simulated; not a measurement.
{"formula": "Sc2Cu2In", "space_group": "P4/mbm", "property": "relaxed structure and formation energy", "method": {"name": "r²SCAN", "program": "dft", "known_error": "On alloys and other crystals with few anions or none in our tests, it missed measured formation enthalpies by 0.05 eV per atom and volumes by 1.5% on average."}, "notes": ["A learned potential took the relaxation's first steps, and DFT finished it. No distortion of lower symmetry was looked for, except any that an order of spins or orbitals brings, so the crystal may be unstable against one.", "The hull is built from a list of measured and predicted phases of these elements, in the same method. Most of those were relaxed by a learned potential and then loosely by DFT, which in a few left the potential's cell as it was.", "In our tests the cohesive energies of 22 transition metals missed by 0.4 eV per atom on average, and a compound carries its elements' errors in proportion.", "The states at the Fermi level are averaged over about 0.1 eV.", "The formation energy is relative to hcp Sc (ferromagnetic in r²SCAN, unlike the real metal; the moments lower it by about 40 meV per atom), fcc Cu and tetragonal In."], "values": {"formation_energy_eV_per_atom": -0.419, "energy_above_hull_meV_per_atom": 0, "cohesive_energy_eV_per_atom": 4.07, "band_gap_eV": 0.0, "states_at_fermi_level_per_eV_per_atom": 0.69, "unenhanced_sommerfeld_coefficient_mJ_per_K2_per_mol_of_atoms": 1.62, "density_g_per_cm3": 6.16, "volume_Å3_per_atom": 17.9, "magnetic_order": "none", "dimensions_of_bonding": 3, "is_polar": false, "nearest_neighbours_Å": {"Cu–Cu": 2.51, "Sc–Cu": 2.73, "Cu–In": 2.86}, "neighbours": {"Sc": "6 Cu (4 at 2.73 and 2 at 2.74 Å), 4 In at 3.19 Å and 3 Sc (1 at 3.43 and 2 at 3.44 Å)", "Cu": "1 Cu at 2.51 Å, 6 Sc (4 at 2.73 and 2 at 2.74 Å) and 2 In at 2.86 Å", "In": "4 Cu at 2.86 Å, 8 Sc at 3.19 Å and 2 In at 3.44 Å"}, "lowest_mixture_of_other_formulas": [{"formula": "Sc5Cu2In4", "space_group": "Pnma", "share_of_atoms": 0.55, "formation_energy_eV_per_atom": -0.496, "structure_is_from": "OQMD"}, {"formula": "ScCu2", "space_group": "I4/mmm", "share_of_atoms": 0.45, "formation_energy_eV_per_atom": -0.245, "structure_is_from": "the Materials Project"}], "energy_above_that_mixture_meV_per_atom": -36}, "structure": {"cell": {"a": 7.211, "c": 3.442}, "sites": [["Sc", "4g", 0.1681, 0.6681, 0], ["Cu", "4h", 0.3772, 0.8772, 0.5], ["In", "2b", 0, 0, 0.5]], "relaxed_in": "r²SCAN", "before_relaxation": {"source": "a calculated one from the Materials Project", "space_group": "P4/mbm", "cell": {"a": 7.175, "c": 3.491}, "sites": [["Sc", "4g", 0.1673, 0.6673, 0], ["Cu", "4h", 0.3763, 0.8763, 0.5], ["In", "2b", 0, 0, 0.5]]}}, "notes_on_the_results": {"notes": ["Another structure of this formula, one from OQMD in space group P4_2/mnm, lies 1 meV per atom below the crystal, which counts as a tie, and has nearly the same volume.", "The relaxed crystal is itself among the listed phases, one from the Materials Project, and the Materials Project or the COD lists a sample in its space group.", "No lower state came from starting with parallel or opposed spins."]}, "run_times": {"relaxation_and_ground_state": ["The learned potential PET-MAD, first guess at the structure, which DFT may not use (10 atoms): 17 s on 4 vCPUs (Intel Xeon).", "r²SCAN single point, 12 runs: from 7 s (10 atoms, 192 k-points, light settings) to 2.8 min (10 atoms, 180 k-points, spin-polarised, light settings) on 4 vCPUs, summing to 11 min.", "r²SCAN relaxation (10 atoms, 275 k-points, 5 steps): 59 s on 4 vCPUs (Intel Xeon Platinum 8488C).", "r²SCAN single point with band energies (10 atoms, 252 k-points, bands at 148 k-points): 7 s on 16 vCPUs (AMD EPYC).", "Together these used 50 vCPU-minutes."]}}